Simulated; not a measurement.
{"formula": "ZrAl3", "space_group": "I4/mmm", "property": "relaxed structure and ground state", "method": {"name": "SCAN", "program": "VASP 6.6.1", "in_general": "The crystal is relaxed with density functional theory in VASP, a plane-wave PAW code, using SCAN, a meta-GGA functional, with spin. DFT starts from a learned potential's guess (PET-MAD or PET-OMat) where that lies near the starting structure, and from the starting structure too where the guess goes far. A few collinear magnetic orders are tried wherever a moment survives, and the relaxation keeps the starting symmetry unless such an order lowers it. All this is at 0 K, for perfectly ordered crystals, without zero-point energy, spin–orbit coupling, a Hubbard U or long-range dispersion forces. VASP gives the energies, forces and stresses, and our own optimiser moves the atoms and the cell, with the stress corrected for the finite cutoff."}, "values": {"volume_Å3_per_atom": 17.18, "density_g_per_cm3": 4.16, "formation_energy_eV_per_atom": -0.522, "band_gap_eV": 0.0, "magnetic_order": "none"}, "structure": {"cell": {"a": 3.994, "c": 17.237}, "sites": [["Zr", "4e", 0, 0, 0.1187], ["Al", "4c", 0, 0.5, 0], ["Al", "4d", 0, 0.5, 0.25], ["Al", "4e", 0, 0, 0.3745]], "relaxed_in": "SCAN", "starting_structure": "a measured one from the Crystallography Open Database", "before_relaxation": {"space_group": "I4/mmm", "cell": {"a": 3.999, "c": 17.283}, "sites": [["Zr", "4e", 0, 0, 0.1189], ["Al", "4c", 0, 0.5, 0], ["Al", "4d", 0, 0.5, 0.25], ["Al", "4e", 0, 0, 0.375]]}}, "measured": ["Measured at an unlisted temperature: a = 3.999 Å and c = 17.283 Å (Ma et al., Acta Crystallographica B, 1992; COD 2100751). The relaxed volume is 0.5% smaller. In the measured cell, the relaxed fractional coordinates put every atom within 0.01 Å of its measured place."], "notes_on_the_results": {"notes": ["Relaxed ZrAl₃: space group I4/mmm, 8 atoms in the primitive cell, 17.18 Å³ per atom, 4.16 g/cm³", "Neighbours: Zr has 12 Al (4 at 2.83, 4 at 2.86 and 4 at 3.02 Å) [cuboctahedron]. Al1 has 8 Al (4 at 2.82 and 4 at 2.94 Å) and 4 Zr at 2.86 Å [cuboctahedron]. Al2 has 8 Al (4 at 2.82 and 4 at 2.93 Å) and 4 Zr at 3.02 Å [cuboctahedron]. Al3 has 4 Zr at 2.83 Å and 8 Al (4 at 2.93 and 4 at 2.94 Å) [cuboctahedron]. The shortest Zr–Zr distance is 3.99 Å.", "Formation energy: −0.522 eV per atom, from ω-Zr (space group P6/mmm; SCAN puts this form 15 meV per atom lower than hcp Zr) and fcc Al (space group Fm-3m).", "Magnetism: no moments survive from a start with parallel spins.", "Band gap (SCAN): none, so it is a metal. Its electrons could fill whole bands, but these overlap the next by at least 1.99 eV. The density of states at the Fermi level, averaged over about 0.1 eV, is 0.23 per eV per atom."]}, "run_times": {"this_calculation": ["VASP, SCAN single point, 2 runs (8 atoms): 2.0 min (75 k-points, spin-polarised, light settings) and 3.7 min (400 k-points) on 4 vCPUs (Intel Xeon).", "The learned potential PET-OMat, finite-difference Hessian to precondition DFT's relaxation, 2 runs (8 atoms): 8 to 12 s each on 4 vCPUs (Intel Xeon).", "VASP, SCAN relaxation (8 atoms, 144 k-points, 4 steps): 4.4 min on 4 vCPUs (Intel Xeon).", "VASP, SCAN relaxation (8 atoms, 400 k-points, 3 steps): 4.0 min on 16 vCPUs (AMD EPYC).", "VASP, SCAN single point with band energies (8 atoms, 400 k-points, bands at 87 k-points): 4.9 min on 4 vCPUs (Intel Xeon).", "Together these used 2.1 vCPU-hours."]}}